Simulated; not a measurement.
{"formula": "ZnFe2(PO4)2", "space_group": "C2/c", "property": "magnetic ground state among collinear orders", "method": {"name": "r²SCAN+U (U = 2.5 eV on Fe)", "program": "dft", "known_error": "On oxides and halides with a U in our tests, it told rightly whether a magnet has a net moment or is an antiferromagnet in 158 of 184, missed measured ordered moments by 0.3 μB on average, and gave an order to 10 of 11 that really have none. Its competing phases and elements may have used any of our builds. Put on one zero, their energies agreed within 0.13 meV per atom in nine of ten, but about one magnetic run in fifty ended in another state."}, "notes": ["The moments are spins alone, and a site's is that within a sphere whose radius is about 0.4 of its atom's shortest bond.", "A label such as Fe2 counts that element's sites, in the structure's order.", "In our tests on oxides, the gap in r²SCAN with a U missed measured ones by 0.5 eV on average, and was about as often too wide as too narrow."], "caution": "Some of these results are doubtful; see the notes after them.", "structure": {"cell": {"a": 16.097, "b": 4.821, "c": 17.032, "beta": 117.88}, "sites": [["Zn", "8f", 0.2383, 0.0714, 0.1621], ["Fe", "4a", 0, 0, 0], ["Fe", "4e", 0, 0.6913, 0.25], ["Fe", "8f", 0.1245, 0.4447, 0.9609], ["P", "8f", 0.1008, 0.4753, 0.6345], ["P", "8f", 0.1604, 0.0566, 0.3811], ["O", "8f", 0.0126, 0.4806, 0.6485], ["O", "8f", 0.0748, 0.3409, 0.0519], ["O", "8f", 0.1062, 0.0504, 0.7864], ["O", "8f", 0.1098, 0.0071, 0.4378], ["O", "8f", 0.1199, 0.1792, 0.6129], ["O", "8f", 0.1784, 0.3746, 0.3821], ["O", "8f", 0.1883, 0.403, 0.2133], ["O", "8f", 0.2444, 0.3996, 0.077]], "relaxed_in": "r²SCAN+U (U = 2.5 eV on Fe)", "starting_structure": "a calculated one from the Materials Project"}, "values": {"magnetic_order": "antiferromagnetic", "kind_of_order_is_decided_in_this_method": true, "net_moment_μB_per_formula_unit": 0.0, "site_moments_μB": {"Fe2": [3.35, -3.35], "Fe3": [3.43, -3.43], "Fe1": [3.4, -3.4], "O3": [0.04, -0.04], "O8": [0.03, -0.03], "O1": [0.04, -0.04], "O2": [0.05, -0.05]}, "list_of_orders": [{"order": "the ground state's order (spins opposed in none of the Fe1–Fe3 pairs at 3.21 Å, none of the Fe2–Fe3 pairs at 3.26 Å, all of the Fe1–Fe3 pairs at 3.59 Å and half of the Fe3–Fe3 pairs at 4.07 Å)", "energy_meV_per_magnetic_atom": -3.9}, {"order": "spins opposed in all of the Fe1–Fe3 pairs at 3.21 Å, all of the Fe2–Fe3 pairs at 3.26 Å, none of the Fe1–Fe3 pairs at 3.59 Å and half of the Fe3–Fe3 pairs at 4.07 Å", "energy_meV_per_magnetic_atom": -2.0}, {"order": "spins opposed in none of the Fe1–Fe3 pairs at 3.21 Å, all of the Fe2–Fe3 pairs at 3.26 Å, none of the Fe1–Fe3 pairs at 3.59 Å and none of the Fe3–Fe3 pairs at 4.07 Å", "energy_meV_per_magnetic_atom": -1.6}, {"order": "parallel spins", "energy_meV_per_magnetic_atom": 0}]}, "ground_state": {"method": "r²SCAN+U", "program": "dft", "energy_above_hull_meV_per_atom": 37}, "notes_on_the_results": {"notes": ["By their coarse meshes of k-points, the list's energies can be several meV off.", "The crystal's relaxation began in space group C2 with 52 atoms in the primitive cell, and ended within 0.03 Å of the higher symmetry of space group C2/c.", "Spins are parallel out to 3.26 Å, and opposed in all of the Fe1–Fe3 pairs at 3.59 Å and in half of the Fe3–Fe3 pairs at 4.07 Å.", "This is the lowest state found from 45 collinear starts. The list's distances and energies, per Fe, are from rougher runs with fewer k-points, on the structure relaxed from parallel spins. With the two compared states relaxed and with the full k-points, this state lies 3.9 meV per Fe below parallel spins. The list leaves out further states, from −1.1 up.", "The electrons with a U may settle in several states, and this is the lowest that a search found in this cell."]}}